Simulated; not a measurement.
{"material": "amorphous Ge₂₃In₁₈S₅₉", "family": "infrared chalcogenide glasses", "design": {"base": "S", "second": "Ge", "second_percent": 23, "third": "In", "third_percent": 18, "fourth": null, "fourth_percent": 0}, "nominal_atomic_percent": {"Ge": 23.0, "In": 18.0, "S": 59.0}, "method": "One cell of this glass, which learned potentials quenched from the melt and DFT then relaxed. One cell's values scatter about the glass's. The melts were cooled under a load, which was chosen to bring six trial glasses near their measured densities. So fast a quench leaves more disorder than a real glass has, and the composition may really crystallise or unmix. VASP then calculated the cells in r²SCAN+rVV10 at one k-point, without spin. A cell counts as relaxed if no force is over 0.15 eV/Å. A learned potential proposes how the ions follow a strain or a field, and directions in which it slides are pinned. That can leave one cell's modulus a fifth too high. The moduli are Voigt's averages, an upper bound. Neighbours are counted within 0.4 Å of the sum of their covalent radii but not across four-membered rings, and their means are over the atoms. The mean bond length averages each kind of bond's median. The formation energy is from the elements' crystals and molecules, whose runs had their own cutoff and k-meshes, with no correction. The electrons' responses are plain r²SCAN's. The spectrum is of independent electrons on a finer mesh, with the empty bands raised by HSE06's shift. Tauc's line is fitted where α is 100,000 to 400,000 per cm. The index is at 1550 nm, from that spectrum alone. The index leaves out the defects' absorption, below the Tauc gap or under 0.25 eV in r²SCAN. A nearly gapless cell's index can be a fifth from the others'.", "check_against_measurements": {"summary": "Against measurements on chalcogenide films and glasses, this method's mean error, and its root-mean-square error in a change, were: density 3% low and 4% (32 cases, and 1 with no value); Young's modulus 14% low and 20% (32 cases); index 7% high and 11% (18 cases); dielectric constant κ 4% high and 24% (8 cases, and 2 with no value); Tauc gap 22% low and 29% (27 cases). Over amorphous materials of all sorts, they were 1% high and 2% for 50 bond lengths, and 1% high and 13% for 53 coordination numbers. Between like materials the Tauc gap did no better than predicting no change. There were too few cases to judge dielectric constant κ. No formation energy or thermal conductivity was compared.", "properties": {"density": {"bar": "met", "least_change_taken_as_resolved": "10%"}, "Young's modulus": {"bar": "missed, with an error in a change of 20%, against a bar of 13% and 44% for predicting no change", "least_change_taken_as_resolved": "22%"}, "refractive index": {"bar": "missed, with an error in a change of 11%, against a bar of 3.5% and 22% for predicting no change", "least_change_taken_as_resolved": "13%"}, "mean bond length": {"bar": "missed, with an error in a change of 2.7% among films, against a bar of 2% and 22% for predicting no change", "least_change_taken_as_resolved": "4%"}, "mean coordination number": {"bar": "missed, with an error in a change of 13% (15% among films), against a bar of 10% and 69% for predicting no change", "least_change_taken_as_resolved": "17%"}}, "failed": {"Tauc gap, between like materials": "an error in a change of 29%, against a bar of 9% and 24% for predicting no change"}}, "atoms_in_the_cell": {"Ge": 23, "In": 18, "S": 59}, "density_g_per_cm3": 3.829, "youngs_modulus_gpa": 35.453, "mean_coordination": 3.22, "mean_bond_length_angstrom": 2.438, "formation_energy_ev_per_atom": -0.403, "static_dielectric_constant": 14.891, "refractive_index": 2.585, "tauc_gap_ev": 1.565, "bulk_modulus_gpa": 27.926, "shear_modulus_gpa": 13.758, "electronic_dielectric_constant": 6.799, "hse06_gap_between_levels_at_gamma_ev": 1.073, "failures": [], "structure_from_the_learned_potential": {"cubic_cell_side_angstrom": 13.328, "positions_angstrom": {"Ge": [[3.984, 0.213, 1.641], [12.538, 7.963, 5.684], [1.741, 2.552, 0.337], [11.213, 13.305, 2.876], [10.646, 2.01, 7.996], [4.047, 0.189, 5.44], [11.434, 13.102, 6.807], [12.329, 11.291, 5.269], [4.013, 7.592, 12.854], [8.505, 5.971, 5.551], [3.077, 6.442, 6.252], [1.989, 6.902, 4.021], [1.68, 9.173, 1.394], [12.556, 4.086, 10.342], [10.37, 6.46, 2.963], [4.402, 11.04, 7.704], [3.378, 1.345, 11.421], [7.558, 4.282, 10.137], [0.669, 7.14, 10.345], [8.378, 0.84, 10.997], [0.466, 12.136, 0.438], [5.432, 1.922, 2.782], [12.251, 9.546, 12.527]], "In": [[8.24, 10.171, 12.376], [9.301, 9.799, 6.517], [5.985, 8.81, 6.013], [10.302, 11.735, 9.63], [3.091, 11.17, 11.531], [5.406, 7.592, 9.629], [7.982, 12.996, 1.329], [8.104, 9.61, 2.619], [10.158, 7.226, 9.879], [3.355, 4.624, 9.238], [7.472, 6.767, 12.988], [2.238, 2.924, 4.384], [5.344, 5.756, 3.058], [1.272, 0.716, 8.379], [12.259, 3.2, 2.28], [0.455, 9.649, 8.554], [8.695, 2.909, 3.769], [13.262, 5.115, 6.485]], "S": [[3.808, 2.965, 12.897], [0.353, 4.207, 0.526], [3.743, 9.868, 5.992], [10.0, 4.27, 2.093], [10.533, 0.966, 10.27], [11.902, 7.47, 11.893], [10.631, 11.04, 12.14], [1.874, 7.427, 0.023], [2.673, 11.093, 0.823], [1.949, 1.366, 2.242], [8.062, 7.543, 7.086], [4.124, 12.292, 3.625], [12.392, 6.085, 8.997], [6.536, 3.819, 2.184], [3.061, 7.228, 8.368], [7.679, 4.454, 12.348], [4.684, 2.351, 4.963], [12.768, 12.235, 8.647], [11.628, 1.12, 1.07], [2.904, 8.781, 3.205], [9.339, 12.23, 7.28], [10.677, 5.826, 5.244], [7.091, 2.12, 9.681], [4.75, 13.005, 11.601], [12.914, 2.728, 8.323], [9.441, 4.921, 9.193], [4.709, 9.317, 11.627], [10.923, 9.502, 4.629], [3.363, 1.961, 9.27], [7.394, 10.467, 4.825], [2.689, 4.285, 6.742], [7.831, 12.012, 10.534], [9.877, 11.636, 2.131], [5.543, 7.554, 1.207], [0.693, 10.002, 5.844], [5.918, 5.148, 8.762], [8.115, 1.477, 13.079], [7.931, 6.866, 3.526], [13.144, 3.141, 4.565], [1.211, 0.965, 12.071], [2.881, 5.116, 2.928], [7.748, 3.941, 5.833], [4.622, 6.008, 11.517], [2.643, 11.502, 8.99], [10.427, 1.151, 4.55], [9.167, 8.318, 0.737], [12.788, 9.693, 1.397], [6.127, 9.818, 8.502], [6.669, 10.933, 0.882], [1.454, 4.782, 10.837], [0.478, 10.871, 11.562], [10.685, 9.35, 8.643], [5.228, 6.431, 5.499], [13.194, 7.053, 3.55], [5.401, 12.949, 7.113], [7.849, 8.111, 10.855], [13.124, 12.337, 3.462], [7.286, 0.785, 3.458], [1.879, 0.53, 5.936]]}}, "structure_relaxed_by_dft": {"cubic_cell_side_angstrom": 13.465, "positions_angstrom": {"Ge": [[3.89, 0.256, 1.767], [12.623, 8.428, 6.154], [1.716, 2.623, 0.397], [11.308, 0.084, 2.925], [10.635, 2.013, 8.004], [4.016, 0.212, 5.557], [11.499, 13.17, 6.946], [12.471, 11.535, 5.314], [4.184, 7.622, 12.973], [8.682, 5.931, 5.661], [3.273, 6.441, 6.391], [2.216, 6.94, 4.258], [1.925, 9.122, 1.53], [12.561, 4.317, 10.195], [10.485, 6.577, 3.024], [4.44, 11.013, 7.792], [3.401, 1.584, 11.581], [7.757, 4.461, 10.088], [0.629, 7.3, 10.362], [8.382, 0.966, 10.936], [0.347, 11.663, 0.641], [5.465, 1.882, 2.864], [11.922, 9.354, 12.863]], "In": [[7.993, 10.592, 12.012], [9.304, 9.943, 6.39], [6.084, 8.765, 5.974], [10.242, 11.883, 9.612], [2.917, 11.271, 11.686], [5.597, 7.752, 9.773], [8.164, 13.148, 1.137], [8.396, 9.809, 2.419], [10.298, 7.3, 9.694], [3.395, 4.862, 9.61], [7.754, 6.891, 13.108], [2.279, 2.888, 4.611], [5.374, 5.76, 3.083], [1.439, 0.667, 8.934], [12.343, 3.314, 2.305], [0.232, 9.811, 8.801], [8.727, 2.922, 3.709], [13.156, 4.825, 6.491]], "S": [[3.821, 3.084, 13.212], [0.365, 4.336, 0.633], [3.843, 9.84, 6.033], [10.087, 4.394, 2.126], [10.548, 1.04, 10.307], [11.944, 7.281, 11.628], [10.418, 11.136, 12.017], [2.082, 7.406, 0.096], [2.762, 11.093, 0.894], [1.907, 1.475, 2.361], [8.141, 7.602, 7.071], [4.108, 12.448, 3.727], [12.7, 6.253, 8.632], [6.566, 3.778, 2.214], [3.214, 7.287, 8.465], [8.108, 4.614, 12.289], [4.839, 2.324, 5.085], [12.657, 12.285, 8.807], [11.659, 1.228, 1.107], [3.21, 8.678, 3.314], [9.335, 12.365, 7.2], [10.879, 5.986, 5.496], [7.228, 2.332, 9.597], [4.557, 13.179, 11.704], [12.878, 2.844, 8.267], [9.622, 5.005, 8.999], [4.719, 9.411, 11.73], [11.123, 9.71, 4.646], [3.785, 2.392, 9.547], [7.417, 10.45, 4.62], [2.365, 4.435, 6.864], [7.61, 12.404, 10.258], [10.108, 11.813, 1.986], [5.754, 7.551, 1.192], [0.703, 10.29, 6.004], [6.113, 5.386, 8.828], [7.966, 1.521, 13.029], [8.133, 6.822, 3.64], [13.222, 3.099, 4.647], [1.225, 1.206, 12.121], [2.895, 5.112, 3.093], [7.951, 3.883, 5.897], [4.829, 6.037, 11.62], [2.672, 11.209, 9.104], [10.442, 1.197, 4.598], [9.53, 8.198, 0.874], [13.309, 9.547, 1.922], [6.281, 9.889, 8.478], [6.828, 11.023, 0.731], [1.281, 4.91, 10.956], [0.432, 10.606, 11.885], [10.626, 9.474, 8.554], [5.395, 6.261, 5.615], [0.045, 6.81, 4.458], [5.321, 13.012, 7.251], [7.963, 8.245, 10.969], [13.236, 12.654, 3.563], [7.373, 0.715, 3.326], [1.936, 0.739, 6.117]]}}, "run_times": ["melt and quench on a learned NEP in LAMMPS, and an anneal on PET-MAD-S 1.6, 6 runs (100 atoms): 1,319 to 1,863 s each on 4 vCPUs (AMD EPYC).", "r²SCAN+rVV10 relaxation in VASP, 6 runs (100 atoms): 439 to 2,518 s each on 16 vCPUs (AMD EPYC, Intel Xeon).", "r²SCAN response to a field in VASP, 4 runs (100 atoms): 1,555 to 2,574 s each on 16 vCPUs (AMD EPYC).", "r²SCAN+rVV10 force constants in VASP, 4 runs (100 atoms): 553 to 654 s each on 16 vCPUs (AMD EPYC).", "r²SCAN+rVV10 elastic constants in VASP, 6 runs (100 atoms): 804 to 1,106 s each on 16 vCPUs (AMD EPYC, Intel Xeon).", "HSE06 levels in VASP, 4 runs (100 atoms): 120 to 153 s each on 16 vCPUs (AMD EPYC).", "r²SCAN optical spectrum in VASP, 4 runs (100 atoms): 430 to 544 s each on 16 vCPUs (AMD EPYC)."]}